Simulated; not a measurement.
{"formula": "Sr4Cu", "space_group": "I4/m", "property": "electric field gradients and quadrupole couplings", "method": {"name": "r²SCAN", "program": "dft", "known_error": "In our tests on 74 crystals, none a known magnet or with a U, 83 quadrupole couplings lay typically 10% from the measured ones, but small ones can be far off, and in four salts with nearly degenerate d orbitals Fe's Mössbauer splittings were mostly 1.6 to 3 times too large."}, "notes": ["The gradients are those of the magnetic state, whose order, uneven filling of the orbitals or slight distortion can give a site a gradient or an asymmetry that the structure's symmetry forbids."], "caution": "Some of these results are doubtful; see the notes after them.", "values": {"sites": null}, "structure": {"cell": {"a": 10.394, "c": 4.007}, "sites": [["Sr", "8h", 0.2505, 0.4383, 0], ["Cu", "2a", 0, 0, 0]], "relaxed_in": "r²SCAN", "starting_structure": "a calculated one from the Alexandria database"}, "ground_state": {"method": "r²SCAN", "program": "dft", "energy_above_hull_meV_per_atom": 100, "magnetic_order": "ferromagnetic", "kind_of_order_is_decided_in_this_method": false}, "notes_on_the_results": {"notes": ["The gradients are for atoms at rest. Vzz is the tensor's principal value of largest size, in 10²¹ V/m², and η its asymmetry. C_Q is the size of eQVzz/h, for ⁶³Cu, which has spin 3/2 and Q = −220 mb (Stone, IAEA, INDC(NDS)-0833, 2021). None is given as a value, since a gradient at Cu didn't settle.", "The gradient at Cu didn't settle, since its Vzz of about +0.51 changes by 0.50 on a coarser mesh of k-points.", "Vzz at other sites: Sr +1.80 (with η = 0.82, so of unsure sign).", "At another element's site that isn't called unsure, a coarser mesh of k-points may change the gradient by up to a quarter, or by 0.04 × 10²¹ V/m² where it is small.", "The remaining notes are on the crystal's structure and ground state.", "Another structure of this formula, one from Alexandria in space group Pm-3m, lies 53 meV per atom below the crystal.", "The magnetic order is undecided, since no order with opposed spins was tried. DFT often gives a metal weak moments that the real one lacks, so this one's may not be real."]}, "run_times": {"this_property": ["r²SCAN single point with electric field gradients, 2 runs (5 atoms, spin-polarised): 3.6 min (2,187 k-points) and 6.5 min (1,029 k-points) on 16 vCPUs (Intel Xeon)."]}}